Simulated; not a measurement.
{"formula": "FePd6Sn", "space_group": "P4/mmm", "property": "electric field gradients and quadrupole couplings", "method": {"name": "r²SCAN", "program": "our DFT code", "known_error": "In our tests on 74 crystals, none a known magnet or with a U, 83 quadrupole couplings lay typically 10% from the measured ones, but small ones can be far off, and in four salts with nearly degenerate d orbitals Fe's Mössbauer splittings were mostly 1.6 to 3 times too large."}, "notes": ["The gradients are for atoms at rest. Vzz is the tensor's principal value of largest size. A coupling is the size of eQVzz/h, for the isotope's tabulated quadrupole moment Q (Stone, IAEA, INDC(NDS)-0833, 2021). A site's number counts its element's sites in the structure's order.", "Spin–orbit coupling is left out, which can move the gradients at and beside Sn. In our tests it moved some heavy elements' by next to nothing, and Bi's in Bi₂Se₃ by over half.", "The gradients are those of the magnetic state, whose order, uneven filling of the orbitals or slight distortion can give a site a gradient or an asymmetry that the structure's symmetry forbids. Where it makes a site's atoms differ, the largest is given. An NQR line leaves out the hyperfine field of that order, which would split it.", "The remaining notes are on the crystal's structure and ground state.", "r²SCAN puts the magnetic metals Cr, Fe and Co too low in energy beside many of their compounds, so one that has been made can seem unstable, most of all where that element is among its competing phases.", "r²SCAN can give a metal moments that are too large, or that the real one lacks, and can choose the wrong order."], "caution": "Some of these results are doubtful; see the notes after them.", "structure": {"cell": {"a": 3.95, "c": 7.805}, "sites": [["Fe", "1a", 0, 0, 0], ["Pd", "1c", 0.5, 0.5, 0], ["Pd", "1d", 0.5, 0.5, 0.5], ["Pd", "4i", 0, 0.5, 0.2394], ["Sn", "1b", 0, 0, 0.5]], "relaxed_in": "r²SCAN", "starting_structure": "a calculated one from the Alexandria database"}, "values": {"sites": {"Fe": {"Vzz_1e21_V_per_m2": 0.09, "asymmetry": 0.0}, "Pd1": {"Vzz_1e21_V_per_m2": -3.71, "asymmetry": 0.0, "Vzz_axis": "along c", "isotope": "105Pd", "quadrupole_coupling_size_MHz": 59.3, "highest_NQR_line_MHz": 17.8}, "Pd2": {"Vzz_1e21_V_per_m2": -7.37, "asymmetry": 0.0, "Vzz_axis": "along c", "isotope": "105Pd", "quadrupole_coupling_size_MHz": 118, "highest_NQR_line_MHz": 35.3}, "Pd3": {"Vzz_1e21_V_per_m2": -5.83, "asymmetry": 0.02, "Vzz_axis": "at right angles to c", "isotope": "105Pd", "quadrupole_coupling_size_MHz": 93.0, "highest_NQR_line_MHz": 27.9}, "Sn": {"Vzz_1e21_V_per_m2": null}}}, "ground_state": {"method": "r²SCAN", "program": "our DFT code", "energy_above_hull_meV_per_atom": 20, "magnetic_order": "antiferromagnetic"}, "notes_on_the_results": {"notes": ["In 10²¹ V/m², Vzz comes out as −0.29 (asymmetry 0.00) at Sn. That isn't given as a value, since it changes much with the k-points.", "By Löwdin's projections, Pd1's d orbitals hold 9.35 electrons, and dxy + dx²−y² − (dxz + dyz)/2 − dz² is −0.01, with z along the axis of Vzz; Pd2's d orbitals hold 9.38 electrons, and dxy + dx²−y² − (dxz + dyz)/2 − dz² is −0.06, with z along the axis of Vzz; Pd3's d orbitals hold 9.37 electrons, and dxy + dx²−y² − (dxz + dyz)/2 − dz² is −0.03, with z along the axis of Vzz. These counts move charge from anions to cations, so they compare only between sites with like neighbours, and to about 0.03 electron. A positive imbalance makes Vzz more positive, but uneven p orbitals, which aren't counted, often outweigh it.", "The gradient at Pd1, Pd2 and Pd3 is what is left of large parts that cancel. In our repeats of gradients over 0.3 × 10²¹ V/m² that passed our other checks, our DFT code's and VASP's sizes differed by over a quarter at 3 of 36 sites of Pd and 12 of 55 of Pt.", "At Fe, a coarser mesh of k-points may change the gradient by up to a quarter, or by 0.04 × 10²¹ V/m² where it is small."]}, "run_times": {"this_property": ["Our DFT code, r²SCAN single point with electric field gradients, 2 runs (16 atoms, spin-polarised): 34 s (392 k-points) and 35 s (768 k-points) on 16 vCPUs (AMD EPYC).", "Our DFT code, r²SCAN single point (16 atoms, 392 k-points, spin-polarised): 49 s on 16 vCPUs (AMD EPYC).", "Together these used 31 vCPU-minutes."]}}